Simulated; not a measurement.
{"formula": "Sc12AgIn3", "space_group": "P4/mmm", "property": "magnetic ground state among collinear orders", "method": {"name": "r²SCAN", "program": "dft", "known_error": "On metals with no moment on V to Ni or in an f shell in our tests, it told rightly whether a magnet has a net moment or is an antiferromagnet in 4 of 7, gave moments to 7 of 18 that have no magnetic order, and made weak magnets' moments several times too large. Its competing phases and elements may have used any of our builds. Put on one zero, their energies agreed within 0.13 meV per atom in nine of ten, but about one magnetic run in fifty ended in another state."}, "notes": ["The moments are spins alone, and a site's is that within a sphere whose radius is about 0.4 of its atom's shortest bond.", "A label such as Sc2 counts that element's sites, in the structure's order.", "The polarisation is averaged over about 0.1 eV.", "r²SCAN can give a metal moments that are too large, or that the real one lacks, and can choose the wrong order."], "caution": "Some of these results are doubtful; see the notes after them.", "structure": {"cell": {"a": 4.515, "c": 17.916}, "sites": [["Sc", "1a", 0, 0, 0], ["Sc", "1b", 0, 0, 0.5], ["Sc", "2g", 0, 0, 0.2459], ["Sc", "4i", 0, 0.5, 0.1207], ["Sc", "4i", 0, 0.5, 0.3736], ["Ag", "1c", 0.5, 0.5, 0], ["In", "1d", 0.5, 0.5, 0.5], ["In", "2h", 0.5, 0.5, 0.2465]], "relaxed_in": "r²SCAN", "starting_structure": "a calculated one from the Alexandria database"}, "values": {"magnetic_order": "ferromagnetic", "kind_of_order_is_decided_in_this_method": false, "net_moment_μB_per_formula_unit": 6.06, "magnetisation_T": 0.19, "site_moments_μB": {"Sc2": 0.5, "Sc3": 0.49, "Sc4": 0.31, "Sc5": 0.47, "In1": -0.07, "In2": -0.06}, "spin_polarisation_at_fermi_level_percent": 63, "list_of_orders": [{"order": "parallel spins", "energy_meV_per_magnetic_atom": 0}, {"order": "spins opposed in none of the Sc3–Sc5 pairs at 3.21 Å and all of the Sc4–Sc4 pairs at 4.33 Å", "energy_meV_per_magnetic_atom": 0.7}, {"order": "spins opposed in all of the Sc1–Sc4 pairs at 3.13 Å, all of the Sc3–Sc5 pairs at 3.21 Å and none of the Sc4–Sc4 pairs at 4.33 Å", "energy_meV_per_magnetic_atom": 10.6}]}, "ground_state": {"method": "r²SCAN", "program": "dft", "energy_above_hull_meV_per_atom": 46}, "notes_on_the_results": {"notes": ["By their coarse meshes of k-points, the list's energies can be several meV off.", "The magnetic order is undecided, since the lowest states are too close to rank with confidence. One of them has opposed spins and no net moment, and the values are for another.", "This is the lowest state found from 37 collinear starts. The list's distances and energies, per magnetic atom, are from rougher runs with fewer k-points, on the structure relaxed from parallel spins. With the full k-points, and relaxed only where that promised a gain, the best other state lies 0.8 meV per magnetic atom higher. The list leaves out further states, from +12.5 up. The atoms that count as magnetic here are 11/12 of the Sc."]}}